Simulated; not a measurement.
{"formula": "Zr2Ni2GaBi", "space_group": "I-42d", "property": "orbital make-up of the electronic states", "method": {"name": "r²SCAN, with Löwdin's projections of the states", "program": "our DFT code", "known_error": "In our tests on 61 crystals, our DFT code and VASP agreed within 0.05 eV on a centre and 1 point on a share nine times in ten, but another choice of orbitals often changes a share by 10 to 60% of itself, and typically moves a centre by 0.1 eV, or by 0.3 for an early metal's d and 0.7 for a metal's p."}, "notes": ["Our DFT code projects the states on free atoms' orbitals, made orthogonal by Löwdin's method, and our own script averages over energy, so counts and shares are approximate.", "A shell's centre is the mean energy of the middle 80% of its filled states, over all its element's atoms, and its marks are the means around their 10% and 90% points. Its count includes its share of the bonds, so a formally empty shell has one too.", "Energies are from the valence-band top, and states are counted down to −12 eV, or −17 for Zr 4d, Ga 4s, Ga 4p, Bi 6s and Bi 6p. A shell may have gaps between its marks, so its centre is a mean and needn't be a level. Weight in a distant band can pull a mark far out, and the centre too.", "The shares of the highest filled and the lowest empty state are means over any states that are degenerate with them. Those within 0.3 eV can differ, since a flatter band nearby can outweigh that state.", "The rest of the states lies in shells that aren't named, such as most elements' outer s, or in no orbital, as between the atoms. Most metals' empty p shells aren't projected on, so their neighbours' counts and shares take in part of that weight.", "These states are calculated without spin–orbit coupling, which would split Bi 6p.", "The remaining notes are on the crystal's structure and ground state.", "In an intermetallic compound, boride, carbide or silicide of a transition metal, the gap in r²SCAN can be too wide as well as too narrow."], "values": {"filled_shells": {"Zr 4d": {"electrons_per_atom": 3.1, "centre_eV": -1.92, "lower_mark_eV": -5.1, "upper_mark_eV": -0.3}, "Ni 3d": {"electrons_per_atom": 8.8, "centre_eV": -1.96, "lower_mark_eV": -3.0, "upper_mark_eV": -1.1}, "Ga 4s": {"electrons_per_atom": 1.2, "centre_eV": -6.26, "lower_mark_eV": -7.1, "upper_mark_eV": -3.3}, "Ga 4p": {"electrons_per_atom": 2.6, "centre_eV": -1.81, "lower_mark_eV": -4.2, "upper_mark_eV": -0.3}, "Bi 6s": {"electrons_per_atom": 1.6, "centre_eV": -11.63, "lower_mark_eV": -12.0, "upper_mark_eV": -8.6}, "Bi 6p": {"electrons_per_atom": 3.7, "centre_eV": -3.31, "lower_mark_eV": -4.9, "upper_mark_eV": -0.8}}, "shares_within_0.3_eV_of_the_valence_band_top_percent": {"Zr 4d": 60, "Ga 4p": 20, "Ni 3d": 11, "Bi 6p": 3, "the rest": 7}, "shares_within_0.3_eV_of_the_conduction_band_bottom_percent": {"Zr 4d": 45, "Ni 3d": 35, "Ga 4p": 12, "Bi 6p": 5, "the rest": 4}, "shares_of_the_highest_filled_state_percent": {"Zr 4d": 86, "Ga 4p": 4, "Bi 6p": 2, "Ni 3d": 2, "the rest": 7}, "shares_of_the_lowest_empty_state_percent": {"Ni 3d": 40, "Zr 4d": 39, "Ga 4p": 13, "Bi 6p": 4, "the rest": 3}}, "structure": {"cell": {"a": 6.074, "c": 12.105}, "sites": [["Zr", "8c", 0, 0, 0.2413], ["Ni", "8d", 0.2399, 0.25, 0.125], ["Ga", "4a", 0, 0, 0], ["Bi", "4b", 0, 0, 0.5]], "relaxed_in": "r²SCAN", "starting_structure": "a calculated one from the Open Quantum Materials Database"}, "ground_state": {"method": "r²SCAN", "program": "our DFT code", "energy_above_hull_meV_per_atom": 0, "magnetic_order": "none"}, "run_times": {"this_property": ["Our DFT code, r²SCAN single point with density of states (12 atoms, 6×6×6 k-mesh, 10×10×10 k-mesh for the density of states): 32 s on 16 vCPUs (AMD EPYC)."]}}